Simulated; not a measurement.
{"formula": "SrV2(P2O7)2", "space_group": "P-1", "property": "dielectric response", "method": {"name": "r²SCAN+U (U = 1 eV on V) finite displacements for the vibrations and the Born charges, by forces and Berry phases, and HSE06 perturbation theory for the electronic permittivity, at 0 K, in its magnetic order", "program": "dft", "known_error": "In our tests of this method on magnetic insulators in which HSE06 gave a value, most of them with a U, the electronic permittivity was typically 5% from the measured one (12 crystals, whose mean errors reached 10%), and the static one typically 7% (15, many measured at room temperature, whose mean errors reached 21%)."}, "notes": ["Perturbation theory here doesn't take r²SCAN with spin, so the electronic permittivity is HSE06's, on the same structure.", "The indices and the reflectance, at normal incidence, hold well below the gap and above the vibrations, and the polarisability is by Clausius and Mossotti's relation. A single permittivity is a mean over directions, and the single index and the reflectance follow from the mean electronic permittivity. The principal indices are listed lowest first, and the birefringence is their spread.", "Tensors have x along a and y in the plane of a and b, and a Born tensor is that of the atom at its site's listed position, with a row for each direction of the field. An element's sites are numbered in the structure's order.", "The listed frequencies are harmonic, at Γ and transverse, with each degenerate set given once. Stability away from Γ wasn't calculated.", "The remaining notes are on the crystal's structure and ground state.", "In our tests on oxides, the gap in r²SCAN with a U missed measured ones by 0.5 eV on average, and was about as often too wide as too narrow.", "r²SCAN+U can choose the wrong magnetic order, or give one to a crystal that really has none."], "caution": "The crystal's structure or ground state is in some doubt; see the notes after the results.", "structure": {"cell": {"a": 4.815, "b": 7.141, "c": 7.882, "alpha": 89.67, "beta": 87.43, "gamma": 73.3}, "sites": [["Sr", "1a", 0, 0, 0], ["V", "1b", 0, 0, 0.5], ["V", "1e", 0.5, 0.5, 0], ["P", "2i", 0.0283, 0.384, 0.2472], ["P", "2i", 0.382, 0.2266, 0.7039], ["O", "2i", 0.085, 0.2012, 0.3507], ["O", "2i", 0.1202, 0.6482, 0.9152], ["O", "2i", 0.1773, 0.0977, 0.7096], ["O", "2i", 0.1976, 0.4432, 0.6507], ["O", "2i", 0.301, 0.4426, 0.2073], ["O", "2i", 0.3824, 0.8276, 0.4332], ["O", "2i", 0.4884, 0.237, 0.8841]], "relaxed_in": "r²SCAN+U (U = 1 eV on V)", "starting_structure": "a calculated one from the Materials Project"}, "values": {"static_permittivity": 9.13, "electronic_permittivity": 2.9, "ionic_permittivity": 6.23, "refractive_index": 1.7, "principal_refractive_indices": [1.68, 1.692, 1.736], "birefringence": 0.056, "reflectance_below_the_gap": 0.068, "electronic_polarisability_Å3_per_formula_unit": 24.0, "static_permittivity_tensor": [[11.1, -0.5, 1.47], [-0.5, 7.34, 0.06], [1.47, 0.06, 8.91]], "electronic_permittivity_tensor": [[2.96, -0.01, -0.08], [-0.01, 2.86, 0], [-0.08, 0, 2.87]], "born_charges_e": [{"site": "Sr", "mean": 2.57, "tensor": [[2.17, -0.09, -0.27], [0.02, 2.94, -0.08], [-0.05, -0.15, 2.59]]}, {"site": "V1", "mean": 3.96, "tensor": [[4.04, -0.5, -0.19], [0.08, 4.12, -0.23], [-1.03, -0.03, 3.72]]}, {"site": "V2", "mean": 3.6, "tensor": [[4.3, 0, -0.86], [-0.15, 2.85, -0.28], [0.25, -0.11, 3.66]]}, {"site": "P1", "mean": 4.08, "tensor": [[4.19, 0.4, 0.19], [-0.15, 4.2, -0.31], [-0.39, -0.68, 3.85]]}, {"site": "P2", "mean": 3.86, "tensor": [[4.11, -0.16, -0.3], [-0.15, 3.81, 0.67], [0.02, 0.76, 3.67]]}, {"site": "O1", "mean": -1.95, "tensor": [[-1.2, -0.36, 0.2], [-0.36, -2.62, 1.21], [0.35, 1.26, -2.05]]}, {"site": "O2", "mean": -1.91, "tensor": [[-2.22, 0.25, -0.81], [0.3, -1.59, 0.08], [-0.8, 0.11, -1.91]]}, {"site": "O3", "mean": -1.79, "tensor": [[-2.19, -0.7, -0.17], [-0.77, -1.51, -0.25], [-0.24, -0.26, -1.69]]}, {"site": "O4", "mean": -1.83, "tensor": [[-1.39, 0.79, 0.07], [0.84, -2.88, -0.26], [0.21, -0.43, -1.23]]}, {"site": "O5", "mean": -1.88, "tensor": [[-2.69, -0.57, 0.97], [-0.36, -1.18, 0.34], [0.95, 0.44, -1.76]]}, {"site": "O6", "mean": -1.88, "tensor": [[-2.36, 0.82, 1.01], [0.83, -1.57, -0.72], [0.92, -0.59, -1.72]]}, {"site": "O7", "mean": -1.76, "tensor": [[-1.51, -0.17, -0.48], [-0.16, -1.62, -0.49], [-0.6, -0.46, -2.14]]}], "infrared_active_frequencies_cm-1": [48, 91, 121, 131, 185, 197, 213, 231, 236, 261, 275, 299, 306, 336, 350, 374, 406, 443, 451, 490, 532, 550, 579, 608, 632, 745, 938, 996, 1021, 1045, 1089, 1142, 1163], "permittivity_that_each_adds": [1.9, 0.61, 0.13, 0.23, 0.01, 0.02, 0.12, 0.04, 0.04, 0.06, 0.03, 0.4, 0.11, 0.7, 0.22, 0.01, 0.14, 0.11, 0.2, 0.0, 0.04, 0.15, 0.02, 0.04, 0.09, 0.03, 0.12, 0.19, 0.09, 0.07, 0.1, 0.06, 0.14], "other_optical_frequencies_cm-1": [94, 134, 150, 181, 195, 213, 251, 254, 317, 353, 394, 414, 457, 489, 517, 532, 569, 581, 624, 763, 934, 994, 1038, 1042, 1107, 1140, 1250], "highest_polar_longitudinal_frequency_cm-1": 1288}, "ground_state": {"method": "r²SCAN+U", "program": "dft", "energy_above_hull_meV_per_atom": 0, "magnetic_order": "ferromagnetic", "kind_of_order_is_decided_in_this_method": false}, "notes_on_the_results": {"notes": ["Of the 6.23 that the ions add to the mean permittivity, 1.90 comes from the vibration at 48 cm⁻¹ (kinetic energy 81% Sr and 11% O), 0.70 from that at 336 cm⁻¹ (55% V and 42% O) and 0.61 from that at 91 cm⁻¹ (57% Sr and 29% O). The polar vibrations' mean frequency, weighted by what each adds and taken over inverse squares, is 81 cm⁻¹.", "The lowest optical vibration's kinetic energy is 81% Sr and 11% O, and the highest one's 63% O and 37% P.", "The structure's symmetry forbids piezoelectricity.", "For comparison, the crystal was relaxed again and calculated wholly in PBEsol, with a U of 2.4 eV on V. Its volume there is 0.2% smaller. That gives a mean electronic permittivity of 3.29 and a static one of 11.2, with the lowest vibration at 38 cm⁻¹. That relaxation, and any run in PBEsol with phonons or Berry phases, count in this record's times, but not in its values.", "The remaining notes are on the crystal's structure and ground state.", "The magnetic order is undecided, since the lowest states are too close to rank with confidence.", "The gap depends on the order: in r²SCAN+U and on the same k-points, another state, with opposed spins and no net moment, has a gap that is 0.07 eV wider."]}, "run_times": {"this_property": ["r²SCAN+U finite-difference Γ-point phonons with their ground state (21 atoms, 60 k-points, spin-polarised): 46 min on 16 vCPUs (AMD EPYC).", "r²SCAN+U single point with Berry-phase polarisation, 64 runs (21 atoms, 96 k-points, spin-polarised): 87 s to 2.2 min each on 16 vCPUs (AMD EPYC), summing to 2.0 h.", "HSE06 single point (21 atoms, 24 k-points, spin-polarised): 5.9 min on 16 vCPUs (AMD EPYC).", "HSE06 DFPT permittivity and Born charges with their ground state (21 atoms, 24 k-points, spin-polarised): 14 min on 32 vCPUs (AMD EPYC).", "PBEsol+U single point, 4 runs (21 atoms, spin-polarised): from 14 s (24 k-points, light settings) to 37 s (45 k-points) on 4 vCPUs (Intel Xeon), summing to 1.7 min.", "PBEsol+U single point (21 atoms, 160 k-points, spin-polarised): 22 s on 16 vCPUs (AMD EPYC).", "PBEsol+U search for the lowest filling of the orbitals, 2 runs (21 atoms, 12 k-points, spin-polarised, light settings): 34 to 60 s each on 4 vCPUs (Intel Xeon).", "PBEsol+U relaxation (21 atoms, 45 k-points, spin-polarised, 8 steps): 23 s on 16 vCPUs (AMD EPYC).", "PBEsol+U single point with band energies, 2 runs (21 atoms, 160 k-points, spin-polarised): 19 s (bands at 69 k-points) and 26 s (bands at 156 k-points) on 16 vCPUs (AMD EPYC).", "PBEsol+U DFPT Γ-point phonons, permittivity and Born charges with their ground state (21 atoms, 60 k-points, 240-point k-mesh for the field's response in a reduced basis, spin-polarised): 43 min on 16 vCPUs (AMD EPYC).", "Together these used 65 vCPU-hours."]}}